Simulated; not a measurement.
{"formula": "TiV3O8", "space_group": "P1", "property": "electric field gradients and quadrupole couplings", "method": {"name": "r²SCAN+U (U = 1.4 eV on Ti and 1 eV on V)", "program": "dft", "known_error": "In our tests on 74 crystals, none a known magnet or with a U, 83 quadrupole couplings lay typically 10% from the measured ones, but small ones can be far off, and in four salts with nearly degenerate d orbitals Fe's Mössbauer splittings were mostly 1.6 to 3 times too large."}, "notes": ["The gradients are for atoms at rest. Vzz is the tensor's principal value of largest size. A coupling is the size of eQVzz/h, for the isotope's tabulated quadrupole moment Q (Stone, IAEA, INDC(NDS)-0833, 2021). A site's number counts its element's sites in the structure's order.", "The gradients are those of the magnetic state, whose order, uneven filling of the orbitals or slight distortion can give a site a gradient or an asymmetry that the structure's symmetry forbids. Where it makes a site's atoms differ, the largest is given. An NQR line leaves out the hyperfine field of that order, which would split it.", "The remaining notes are on the crystal's structure and ground state.", "r²SCAN+U can choose the wrong magnetic order, or give one to a crystal that really has none.", "A U can give moments to a compound with one d electron that really has none, as it does the metal SrVO₃, and VO₂, whose ions really pair."], "caution": "Some of these results are doubtful; see the notes after them.", "structure": {"cell": {"a": 3.708, "b": 7.651, "c": 10.271, "alpha": 90.72, "beta": 100.06, "gamma": 103.81}, "sites": [["Ti", "1a", 0, 0, 0], ["Ti", "1a", -0.0015, 0.4998, 0.5003], ["V", "1a", 0.0354, 0.3784, 0.7957], ["V", "1a", 0.1235, 0.878, 0.2957], ["V", "1a", 0.3405, 0.7727, 0.8102], ["V", "1a", 0.3392, 0.2729, 0.31], ["V", "1a", 0.3722, 0.1547, 0.6088], ["V", "1a", 0.3836, 0.6549, 0.1086], ["O", "1a", 0.0543, 0.1969, 0.9171], ["O", "1a", 0.0499, 0.6966, 0.4172], ["O", "1a", 0.1272, 0.5871, 0.6799], ["O", "1a", 0.1321, 0.0873, 0.1796], ["O", "1a", 0.2432, 0.5708, 0.9224], ["O", "1a", 0.252, 0.0705, 0.4232], ["O", "1a", 0.3197, 0.9646, 0.6852], ["O", "1a", 0.3221, 0.4645, 0.1849], ["O", "1a", 0.4542, 0.9201, 0.9859], ["O", "1a", 0.4509, 0.4199, 0.486], ["O", "1a", 0.5405, 0.3415, 0.7623], ["O", "1a", 0.5519, 0.8409, 0.2621], ["O", "1a", 0.8228, 0.312, 0.332], ["O", "1a", 0.8235, 0.812, 0.8318], ["O", "1a", 0.917, 0.2351, 0.6142], ["O", "1a", 0.9256, 0.7352, 0.1139]], "relaxed_in": "r²SCAN+U (U = 1.4 eV on Ti and 1 eV on V)", "starting_structure": "a calculated one from the Materials Project"}, "values": {"sites": {"Ti1": {"Vzz_1e21_V_per_m2": 2.52, "asymmetry": 0.66, "isotope": "49Ti", "quadrupole_coupling_size_MHz": 15.0, "highest_NQR_line_MHz": 3.07}, "Ti2": {"Vzz_1e21_V_per_m2": 2.44, "asymmetry": 0.75, "isotope": "49Ti", "quadrupole_coupling_size_MHz": 14.6, "highest_NQR_line_MHz": 2.93}, "V1": {"Vzz_1e21_V_per_m2": 7.16, "asymmetry": 0.47, "Vzz_axis": "towards a neighbouring O", "isotope": "51V", "quadrupole_coupling_size_MHz": 9.0, "highest_NQR_line_MHz": 1.88}, "V2": {"Vzz_1e21_V_per_m2": 7.56, "asymmetry": 0.44, "Vzz_axis": "towards a neighbouring O", "isotope": "51V", "quadrupole_coupling_size_MHz": 9.51, "highest_NQR_line_MHz": 2.0}, "V3": {"Vzz_1e21_V_per_m2": 6.24, "asymmetry": 0.27, "Vzz_axis": "at 12° to its shortest bond (to O)", "isotope": "51V", "quadrupole_coupling_size_MHz": 7.85, "highest_NQR_line_MHz": 1.67}, "V4": {"Vzz_1e21_V_per_m2": 6.3, "asymmetry": 0.27, "Vzz_axis": "towards a neighbouring O", "isotope": "51V", "quadrupole_coupling_size_MHz": 7.92, "highest_NQR_line_MHz": 1.68}, "V5": {"Vzz_1e21_V_per_m2": 7.36, "asymmetry": 0.29, "Vzz_axis": "towards a neighbouring O", "isotope": "51V", "quadrupole_coupling_size_MHz": 9.25, "highest_NQR_line_MHz": 1.97}, "V6": {"Vzz_1e21_V_per_m2": 7.42, "asymmetry": 0.24, "Vzz_axis": "towards a neighbouring O", "isotope": "51V", "quadrupole_coupling_size_MHz": 9.33, "highest_NQR_line_MHz": 1.99}, "O1": {"Vzz_1e21_V_per_m2": 2.06, "asymmetry": 0.4, "isotope": "17O", "quadrupole_coupling_size_MHz": 1.27, "highest_NQR_line_MHz": 0.371}, "O2": {"Vzz_1e21_V_per_m2": 2.02, "asymmetry": 0.38, "isotope": "17O", "quadrupole_coupling_size_MHz": 1.25, "highest_NQR_line_MHz": 0.365}, "O3": {"Vzz_1e21_V_per_m2": 2.2, "asymmetry": 0.38, "isotope": "17O", "quadrupole_coupling_size_MHz": 1.36, "highest_NQR_line_MHz": 0.398}, "O4": {"Vzz_1e21_V_per_m2": 2.26, "asymmetry": 0.3, "isotope": "17O", "quadrupole_coupling_size_MHz": 1.4, "highest_NQR_line_MHz": 0.412}, "O5": {"Vzz_1e21_V_per_m2": 2.2, "asymmetry": 0.86, "isotope": "17O", "quadrupole_coupling_size_MHz": 1.36, "highest_NQR_line_MHz": 0.368}, "O6": {"Vzz_1e21_V_per_m2": 2.2, "asymmetry": 0.76, "isotope": "17O", "quadrupole_coupling_size_MHz": 1.36, "highest_NQR_line_MHz": 0.375}, "O7": {"Vzz_1e21_V_per_m2": -1.59, "asymmetry": 0.91, "isotope": "17O", "quadrupole_coupling_size_MHz": 0.987, "highest_NQR_line_MHz": 0.265}, "O8": {"Vzz_1e21_V_per_m2": -1.63, "asymmetry": 0.86, "isotope": "17O", "quadrupole_coupling_size_MHz": 1.01, "highest_NQR_line_MHz": 0.273}, "O9": {"Vzz_1e21_V_per_m2": -2.67, "asymmetry": 0.24, "isotope": "17O", "quadrupole_coupling_size_MHz": 1.65, "highest_NQR_line_MHz": 0.49}, "O10": {"Vzz_1e21_V_per_m2": -2.67, "asymmetry": 0.29, "isotope": "17O", "quadrupole_coupling_size_MHz": 1.65, "highest_NQR_line_MHz": 0.487}, "O11": {"Vzz_1e21_V_per_m2": -3.03, "asymmetry": 0.77, "isotope": "17O", "quadrupole_coupling_size_MHz": 1.88, "highest_NQR_line_MHz": 0.516}, "O12": {"Vzz_1e21_V_per_m2": -3.15, "asymmetry": 0.79, "isotope": "17O", "quadrupole_coupling_size_MHz": 1.95, "highest_NQR_line_MHz": 0.534}, "O13": {"Vzz_1e21_V_per_m2": 2.53, "asymmetry": 0.76, "isotope": "17O", "quadrupole_coupling_size_MHz": 1.57, "highest_NQR_line_MHz": 0.431}, "O14": {"Vzz_1e21_V_per_m2": 2.48, "asymmetry": 0.79, "isotope": "17O", "quadrupole_coupling_size_MHz": 1.54, "highest_NQR_line_MHz": 0.421}, "O15": {"Vzz_1e21_V_per_m2": 3.44, "asymmetry": 0.39, "isotope": "17O", "quadrupole_coupling_size_MHz": 2.13, "highest_NQR_line_MHz": 0.622}, "O16": {"Vzz_1e21_V_per_m2": 3.49, "asymmetry": 0.33, "isotope": "17O", "quadrupole_coupling_size_MHz": 2.16, "highest_NQR_line_MHz": 0.635}}}, "ground_state": {"method": "r²SCAN+U", "program": "dft", "energy_above_hull_meV_per_atom": 23, "magnetic_order": "ferromagnetic"}, "notes_on_the_results": {"notes": ["By Löwdin's projections, V2's d orbitals hold 3.15 electrons, and dxy + dx²−y² − (dxz + dyz)/2 − dz² is +0.53, with z along the axis of Vzz; V5's d orbitals hold 3.21 electrons, and dxy + dx²−y² − (dxz + dyz)/2 − dz² is +0.42, with z along the axis of Vzz; V6's d orbitals hold 3.21 electrons, and dxy + dx²−y² − (dxz + dyz)/2 − dz² is +0.42, with z along the axis of Vzz. These counts move charge from anions to cations, so they compare only between sites with like neighbours, and to about 0.03 electron. A positive imbalance makes Vzz more positive, but uneven p orbitals, which aren't counted, often outweigh it.", "Where the asymmetry is near 1, Vzz's sign and axis say little.", "The remaining notes are on the crystal's structure and ground state.", "The electrons with a U may settle in several states, and this is the lowest that a search found in this cell."]}, "run_times": {"this_property": ["r²SCAN+U single point with electric field gradients (24 atoms, 192 k-points, spin-polarised): 2.2 min on 16 vCPUs (AMD EPYC).", "r²SCAN+U single point (24 atoms, 192 k-points, spin-polarised): 2.9 min on 16 vCPUs (AMD EPYC).", "Together these used 81 vCPU-minutes."]}}